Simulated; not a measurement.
{"formula": "Sr3In2P4", "space_group": "Pnnm", "property": "point defect", "of": {"defect": "interstitial H"}, "method": {"name": "DD-RSH-CAM supercell at one k-point, with the atoms held where r²SCAN+rVV10 left them after a search in PBEsol, and corrected for its size", "program": "VASP 6.6.1, with our DFT code for the band gap and the permittivities, and pydefect 0.10.1 for the correction", "known_error": "Hydrogen's levels were 0.13 eV from measured ones on average in eight semiconductors."}, "notes": ["Charges from +1 to −1 were calculated, in a supercell of 72 atoms whose images lie 11.0 Å apart. There, at one mean-value k-point, away from Γ, VASP relaxed twelve defect structures with PBEsol, and then, with r²SCAN+rVV10, the best at each charge that the defect held. A relaxation stops, often at its first step in the second functional, once it is predicted to gain under 4 meV more in the first or 8 meV in the second, and that gain is counted. One that runs out of steps may have up to 50 meV left. The size correction (after Kumagai and Oba) uses a static permittivity of 14.8 to 17.5 by axis.", "Only its likeliest places were calculated, so a lower one may have been missed. Only the nearest neighbours are listed, so longer bonds may be left out."], "caution": "The crystal's structure or ground state is in some doubt; see the notes after the results.", "values": {"host_band_gap_eV": 1.43, "stable_charges": [1, -1], "transition_levels": [{"charges": "+1/-1", "above_valence_band_eV": 1.15, "below_conduction_band_eV": 0.28}]}, "structure": {"cell": {"a": 6.849, "b": 16.289, "c": 4.297}, "sites": [["Sr", "2a", 0, 0, 0], ["Sr", "4g", 0.2883, 0.1985, 0], ["In", "4g", 0.1341, 0.4146, 0], ["P", "4g", 0.2388, 0.5676, 0], ["P", "4g", 0.2453, 0.8339, 0]], "relaxed_in": "r²SCAN+rVV10", "starting_structure": "a calculated one from the Materials Project"}, "ground_state": {"method": "r²SCAN+rVV10", "program": "our DFT code", "energy_above_hull_meV_per_atom": 0, "magnetic_order": "none"}, "notes_on_the_results": {"notes": ["VASP then ran DD-RSH-CAM on three of the defect's structures and on the perfect cell, with the atoms held. Those are the states that were stable in r²SCAN or might become so, and the hybrid hasn't tested any other charge. The valence-band top is the perfect cell's highest level, moved by r²SCAN's step from its k-point to the true top, and the gap of 1.4 eV is DD-RSH-CAM's by our DFT code. DD-RSH-CAM's share of exact exchange falls from 100% at short range to 12% at long range, which is the inverse of the crystal's electronic permittivity, and is half way between at 0.4 Å.", "As the Fermi level rises through the gap, the defect's charge goes from +1 to −1. (+1/−1) lies 1.15 eV above the valence-band top and 0.28 eV below the conduction-band bottom. It takes more than one electron at once (negative U), and there the charge 0 lies 0.27 eV higher by a hydrogen-like estimate.", "Counting from the valence-band top, the study from r²SCAN+rVV10's energies, in HSE06's gap of 1.3 eV, has (+1/−1) at 1.04 eV. That puts (+1/−1) 0.29 eV below HSE06's conduction-band bottom.", "At a charge of +1, it has 1 P at 1.45 Å. At a charge of −1, it has 1 In at 2.14 Å and 3 Sr at 2.38 Å.", "The remaining notes are on the crystal's structure and ground state.", "Learned potentials relaxed some other structures of this formula and put them higher, and DFT didn't calculate them, so one may still be lower.", "At its size, the gap in r²SCAN+rVV10 is typically 20 to 40% too narrow, by our tests, and can be under half the real one."]}, "run_times": {"this_property": ["Our DFT code, r²SCAN DFPT permittivity and Born charges with their ground state (18 atoms, 48 k-points, 234-point k-mesh for the density and further k-points of its own for the field's response): 2.6 min on 16 vCPUs (AMD EPYC).", "Our DFT code, RPA@r²SCAN dielectric matrix at one q-point with its ground state (18 atoms, 2 k-points, 2,000 empty bands, 150 eV screening cutoff): 87 s on 16 vCPUs (AMD EPYC).", "Our DFT code, DD-RSH-CAM single point (18 atoms, 30 k-points): 1.7 min on 32 vCPUs (AMD EPYC).", "Our DFT code, DD-RSH-CAM's screened stand-in single point with band energies (18 atoms, 30 k-points, bands at 1 k-point): 2.1 min on 32 vCPUs (AMD EPYC).", "Our DFT code, r²SCAN single point, 2 runs (18 atoms): 14 s (24 k-points) and 25 s (84 k-points) on 4 vCPUs (AMD EPYC).", "Our DFT code, r²SCAN single point with band energies (18 atoms, 24 k-points, bands at 44 k-points): 10 s on 16 vCPUs (AMD EPYC).", "Our DFT code, r²SCAN single point with band energies (18 atoms, 24 k-points, bands at 4 k-points): 10 s on 4 vCPUs (AMD EPYC).", "Our DFT code, HSE06 single point (18 atoms, 30 k-points): 86 s on 32 vCPUs (AMD EPYC).", "Our DFT code, r²SCAN single point with band energies (18 atoms, 64 k-points, bands at 4 k-points): 21 s on 4 vCPUs (AMD EPYC).", "Our DFT code, r²SCAN DFPT Γ-point phonons, permittivity and Born charges with their ground state (18 atoms, 48 k-points, 234-point k-mesh for the density and further k-points of its own for the field's response): 3.0 min on 16 vCPUs (AMD EPYC).", "pydefect, finite-size charge corrections, 18 runs: 2 to 3 s each on 4 vCPUs (AMD EPYC), summing to 46 s.", "Its runs, timed or not, include those on the perfect crystal, and the semilocal search for the defect's structures."]}}